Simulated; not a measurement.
{"material": "amorphous W₇₆P₂₄", "nominal_atomic_percent": {"P": 24.0, "W": 76.0}, "how_its_cells_were_made": "The learned potential PET-MAD-S 1.6 cooled 6 melts of about 100 atoms (starting temperature 2900 to 3300 K) at 32 to 37 K/ps, with its pressure corrected to DFT's, to 45% of their starting temperature, and then to 300 K in a few ps. VASP, in r²SCAN at one k-point, without spin, then relaxed each glass's atoms and volume at 0 K. So fast a quench leaves more disorder than a real glass has, and the composition may really crystallise or unmix.", "cell": "Number 6 of 6. One cell's values scatter about the glass's.", "atoms_in_the_cell": {"P": 24, "W": 76}, "structure": {"method": "A learned potential's quench, relaxed in r²SCAN by VASP.", "cubic_cell_side_angstrom": 11.537, "positions_angstrom": {"P": [[9.34, 4.36, 10.79], [0.7, 10.68, 4.92], [5.7, 4.51, 2.01], [8.8, 0.18, 8.04], [7.73, 6.81, 2.76], [2.14, 5.62, 0.82], [6.03, 2.45, 6.15], [8.94, 1.95, 9.53], [0.14, 2.37, 5.6], [2.02, 9.48, 1.34], [11.27, 7.0, 4.67], [9.16, 8.07, 7.97], [3.85, 5.41, 5.26], [3.33, 10.26, 9.84], [0.26, 0.57, 9.5], [4.05, 10.99, 6.59], [7.27, 10.98, 11.22], [10.75, 0.9, 2.6], [10.4, 4.59, 2.84], [2.24, 2.43, 1.1], [6.41, 8.22, 10.38], [9.69, 5.16, 7.58], [3.0, 3.71, 8.08], [1.27, 7.61, 10.23]], "W": [[10.75, 10.04, 8.55], [7.09, 4.36, 0.08], [1.16, 8.67, 3.5], [6.31, 6.4, 4.9], [2.64, 9.34, 5.75], [7.99, 1.05, 5.74], [5.17, 4.56, 7.14], [10.88, 10.13, 1.43], [6.92, 7.13, 7.23], [3.39, 4.49, 2.78], [10.22, 8.56, 10.87], [4.3, 5.25, 0.04], [7.97, 9.66, 9.36], [7.99, 8.54, 4.36], [9.61, 2.29, 4.21], [7.17, 1.84, 11.17], [1.8, 11.1, 7.79], [0.59, 4.59, 7.87], [4.21, 7.22, 7.01], [0.22, 4.27, 0.93], [6.79, 2.19, 2.56], [2.28, 0.9, 5.25], [1.42, 11.45, 2.79], [9.45, 2.77, 1.32], [3.86, 10.32, 3.31], [5.04, 9.08, 8.72], [10.02, 8.02, 2.78], [2.0, 8.59, 8.22], [9.66, 11.52, 10.72], [11.04, 2.85, 10.07], [2.75, 5.98, 8.98], [6.93, 2.09, 8.26], [5.54, 9.24, 5.66], [0.37, 1.18, 0.46], [7.84, 4.26, 6.02], [7.09, 10.89, 3.85], [11.32, 8.88, 6.18], [0.5, 7.44, 1.0], [2.76, 1.24, 9.95], [1.66, 6.53, 6.11], [11.3, 5.73, 10.43], [8.57, 0.26, 1.7], [4.73, 9.35, 0.33], [1.25, 5.77, 3.26], [11.27, 7.1, 8.28], [5.73, 11.47, 1.54], [10.83, 0.31, 6.48], [9.35, 6.08, 1.09], [5.2, 0.75, 4.81], [3.41, 7.5, 1.65], [5.4, 3.7, 4.28], [2.1, 3.76, 10.53], [8.6, 9.87, 6.41], [7.58, 4.55, 8.88], [6.31, 11.1, 7.49], [5.79, 8.53, 2.76], [1.02, 10.15, 10.74], [8.03, 4.44, 3.35], [9.25, 6.84, 5.84], [4.15, 1.64, 7.51], [3.15, 0.01, 0.67], [6.33, 6.88, 0.76], [0.79, 2.74, 3.2], [10.84, 4.6, 5.18], [5.6, 6.15, 9.46], [3.72, 7.49, 4.16], [4.95, 3.36, 9.69], [2.21, 3.66, 5.41], [9.89, 10.68, 4.08], [1.2, 2.13, 7.81], [4.59, 2.5, 0.61], [5.28, 0.34, 10.01], [3.58, 1.75, 3.05], [8.1, 9.08, 1.02], [9.77, 2.75, 7.32], [8.53, 6.72, 10.01]]}}, "density": {"method": "The volume that VASP's r²SCAN gave after the learned potential's quench.", "known_error": "Against 31 measured amorphous metals it was 3% high on average, and its root-mean-square error in a change was 9%.", "g_per_cm3": 15.9}, "resistivity": {"method": "Calculated by the Kubo–Greenwood formula, in r²SCAN without spin, by our plane-wave PAW DFT code, at 500 eV on a shifted 3×3×3 mesh. The formula's delta function is broadened to a half-width of 0.1 eV at 1/e of its height. The conductivity is averaged over the axes. The structure is VASP's relaxed one, with no thermal motion, so the temperature enters only by the Fermi function. Spin–orbit coupling, localisation beyond the cell, and a real sample's impurities, voids and surfaces are left out.", "known_error": "It narrowly missed our bar on 93 measured amorphous metals with under 40% of Mn, Fe and Co. It was about 10% low on average, and the root-mean-square error of the logarithm was 26% (32% among films), against 53% for one constant. By a split made afterwards, the 71 that are based on transition metals give 21% against 28%, with 83% of clearly different pairs in the right order, where our bar is 85%. All ten that measure over 300 µΩ cm came out at 0.4 to 0.7 of that. Only one of the 93 held nitrogen, and none was a boride or phosphide of an early transition metal.", "cautions": ["Some of these results are doubtful; see the notes after them."], "at_300_k_microohm_cm": 177.0, "at_other_broadenings_microohm_cm": {"0.05 eV": 196.0, "0.2 eV": 171.0, "0.4 eV": 157.0}, "notes_on_the_results": {"cautions": ["In this cell, the program found no broadening at which the conductivity is level at 300 K.", "Among the checked alloys that were calculated at 100 to 200 µΩ cm, one constant did as well as this method (22%), so a small difference from another such alloy may not be real."]}}, "density_of_states": {"method": "Our sums over the same levels, in r²SCAN without spin, by our plane-wave PAW DFT code, each broadened by exp(−x²/s²) with s = 0.15 eV, and counting both spins.", "known_error": "It wasn't checked against measurements. A measured Sommerfeld coefficient is larger than the bare one, by the electrons' coupling to vibrations and spins.", "at_the_fermi_level_per_ev_and_atom": 0.53}, "run_times": ["r²SCAN ground state and Kubo–Greenwood sums in our DFT code (100 atoms): 211 s on 16 vCPUs (AMD EPYC)."]}